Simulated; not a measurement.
{"formula": "K2Mg(CO3)2·4H2O", "space_group": "P2_1/c", "property": "Seebeck coefficient against doping and temperature", "of": {"carriers": "electrons"}, "method": {"name": "Boltzmann equation at a constant relaxation time, on r²SCAN's bands with spin–orbit coupling and without rVV10", "program": "The DFT code and BoltzTraP2 26.3.1", "known_error": "In our only tests with gaps over 1 eV in r²SCAN, on three oxides and TiCoSb, whose gaps reach 2.2 eV, it fell short of all 14 measured coefficients, typically by a third. Our checks add no k-points between the lines that a note describes, so a value can occasionally be off by several times what they show, above all where many bands cross near an edge, as in a supercell."}, "notes": ["Each mass is that of one parabolic band with as many electrons and the same conductivity or Seebeck coefficient.", "The values without an axis are for grains of all orientations side by side. In so low a symmetry the axes are the conductivity's principal ones, which are found anew at each doping and temperature.", "While one sign of carrier conducts, the coefficient depends on how the relaxation time changes with energy, and not on its length. The second set of values has scattering in proportion to the density of states, which in doped crystals missed measurements by more, nearly always falling short, and sometimes had the wrong sign.", "The highest power factor is sought among the dopings of 10¹⁷ to 10²¹ per cm³ that give the coefficient the carriers' own sign, and leave the Fermi level within 0.5 eV of the gap.", "Doping only moves the Fermi level in the static crystal's bands, which is crude at 10²¹ per cm³. Phonon drag and polarons are left out, and whether the crystal can be so doped or so heated isn't calculated.", "The remaining notes are on the crystal's structure and ground state.", "The gap in r²SCAN+rVV10 is typically 20 to 30% too narrow, by our tests."], "values": {"net_doping_per_cm3": [1e+18, 1e+19, 1e+20, 1e+21], "seebeck_coefficient_microvolt_per_K": {"300 K": [-426, -233, -80, null], "600 K": [-516, -320, -141, null], "900 K": [-568, -371, -184, null]}, "seebeck_coefficient_with_scattering_by_density_of_states_microvolt_per_K": {"300 K": [-381, -192, -53, null], "600 K": [-469, -274, -102, null], "900 K": [-520, -323, -140, null]}, "seebeck_coefficient_by_axis_microvolt_per_K": {"best conducting": {"300 K": [null, -234, -80, null], "600 K": [-517, -320, -141, null], "900 K": [-570, -372, -185, null]}, "second": {"300 K": [-426, -233, -80, null], "600 K": [-516, -319, -140, null], "900 K": [-568, -371, -183, null]}, "third": {"300 K": [-426, -233, -80, null], "600 K": [-516, -319, -140, null], "900 K": [-567, -370, -182, null]}}, "conductivity_over_relaxation_time_1e18_per_ohm_m_s": {"300 K": [0.047, 0.47, 4.5, null], "600 K": [0.046, 0.46, 4.5, null], "900 K": [0.044, 0.44, 4.3, null]}, "conductivity_over_relaxation_time_by_axis_1e18_per_ohm_m_s": {"best conducting": {"300 K": [null, 0.52, 5.0, null], "600 K": [0.051, 0.5, 4.9, null], "900 K": [0.049, 0.49, 4.8, null]}, "second": {"300 K": [0.045, 0.45, 4.4, null], "600 K": [0.044, 0.44, 4.3, null], "900 K": [0.043, 0.42, 4.1, null]}, "third": {"300 K": [0.044, 0.44, 4.3, null], "600 K": [0.043, 0.43, 4.2, null], "900 K": [0.041, 0.41, 4.0, null]}}, "fermi_level_above_the_conduction_band_bottom_eV": {"300 K": [-0.06, 0.0, 0.12, null], "600 K": [-0.18, -0.06, 0.11, null], "900 K": [-0.32, -0.14, 0.08, null]}, "conductivity_mass_in_electron_masses": {"300 K": [0.6, 0.6, 0.62, null], "600 K": [0.62, 0.62, 0.63, null], "900 K": [0.63, 0.64, 0.65, null]}, "seebeck_mass_in_electron_masses": {"300 K": [0.59, 0.59, 0.6, null], "600 K": [0.6, 0.6, 0.6, null], "900 K": [0.6, 0.6, 0.6, null]}, "highest_power_factor_over_relaxation_time_1e10_W_per_m_K2_s": {"300 K": 3.2, "600 K": 8.8, "900 K": 15}, "doping_at_that_power_factor_per_cm3": {"300 K": 4e+19, "600 K": 1e+20, "900 K": 2e+20}, "seebeck_coefficient_at_that_power_factor_microvolt_per_K": {"300 K": -132, "600 K": -136, "900 K": -142}, "gap_of_these_bands_eV": 5.55}, "structure": {"cell": {"a": 6.707, "b": 6.178, "c": 12.005, "beta": 113.11}, "sites": [["K", "4e", 0.2284, 0.1359, 0.318], ["Mg", "2a", 0, 0, 0], ["H", "4e", 0.1958, 0.6528, 0.3601], ["H", "4e", 0.2112, 0.7015, 0.9757], ["H", "4e", 0.3125, 0.1836, 0.5772], ["H", "4e", 0.4313, 0.0942, 0.1126], ["C", "4e", 0.2581, 0.6416, 0.174], ["O", "4e", 0.109, 0.7168, 0.4032], ["O", "4e", 0.1227, 0.7005, 0.6472], ["O", "4e", 0.2975, 0.1605, 0.0545], ["O", "4e", 0.3137, 0.5456, 0.2768], ["O", "4e", 0.3384, 0.5772, 0.0977]], "relaxed_in": "r²SCAN+rVV10", "starting_structure": "a calculated one from the Materials Project"}, "ground_state": {"method": "r²SCAN+rVV10", "program": "dft", "energy_above_hull_meV_per_atom": 0, "magnetic_order": "none"}, "notes_on_the_results": {"notes": ["The bands have a gap of 5.55 eV, against a gap of 5.55 eV without spin–orbit coupling. Without spin–orbit coupling the ground state has a narrower gap, of 5.44 eV, but these bands' own was kept.", "Within 0.3 eV of their bottom, the conduction bands have minima at Γ (one valley).", "The sums count the calculated bands' states within 1.2 eV of the band edges, with BoltzTraP2's limit on the Fermi function's argument (fd._FD_XMAX) set to 60. For the second set, our script finds the mean squared velocity at each energy in bins of 0.005 meV, on up to eight randomly shifted k-meshes.", "BoltzTraP2 interpolated the bands from 310 k-points that symmetry leaves distinct, and misses further points near the edges by about 1 meV. The crystal's lattice planes lie up to 11.0 Å apart, so each k-point near a band edge was put on a line of 12 across the zone, at right angles to those planes. As a check, the sums were repeated with lines of half as many, and with a Fourier series that is smoother from one line to the next, each time with other random shifts. That changes the given tables of Seebeck coefficients and conductivities by 5% or less, with a coefficient's size taken as at least 86 μV/K and at most 500. Any that it changes by over 5%, or doesn't give, is null, as is an axis's coefficient wherever its conductivity is. So is any mass or power factor that rests on one, or itself changes by over 10%, or whose best doping isn't settled.", "A Seebeck coefficient is also null where the Fermi level would lie over 0.5 eV beyond the gap, which wasn't calculated."]}, "run_times": {"this_property": ["r²SCAN single point, 2 runs (46 atoms): 8 s (24 k-points) and 16 s (90 k-points) on 16 vCPUs (AMD EPYC).", "r²SCAN single point with band energies, 2 runs (46 atoms, 24 k-points): 8 s (bands at 19 k-points) and 21 s (bands at 75 k-points) on 16 vCPUs (AMD EPYC).", "r²SCAN+SOC single point with band energies, 3 runs (46 atoms, 24 k-points): from 40 s (bands at 30 k-points) to 83 s (bands at 82 k-points) on 16 vCPUs (Intel Xeon), summing to 2.8 min.", "r²SCAN+SOC single point with band energies, 2 runs (46 atoms, 24 k-points): 1.7 min (bands at 104 k-points) and 3.1 min (bands at 103 k-points) on 16 vCPUs (Intel Xeon).", "BoltzTraP2, band interpolation and Boltzmann transport, 3 runs (46 atoms, 16 bands): from 35 s to 43 s (both of those: 310 irreducible k-points) on 4 vCPUs (AMD EPYC), summing to 2.0 min.", "BoltzTraP2, band interpolation and search for valleys (46 atoms, 16 bands, 109 irreducible k-points): 2 s on 4 vCPUs (AMD EPYC).", "Together these used 2.4 vCPU-hours."]}}